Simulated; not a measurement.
{"formula": "Li2PbCdO4", "space_group": "I-42m", "property": "refractive index and optical absorption", "method": {"name": "r²SCAN by independent particles, moved to HSE06's gap, without excitons, local fields, phonons or spin–orbit coupling", "program": "dft", "known_error": "In our tests on 54 crystals with direct gaps over 1.2 eV, it missed the refractive index measured below the gap by 3% on average, while Abbe numbers were about a quarter too high, and absorption near the edge was often only half the measured."}, "notes": ["The onsets share the error of HSE06's gap. In our tests on 31 oxides and halides of Zn, Cd, Ga, In, Ge, Sn or Sb, HSE06's gap was nearly always narrower than the measured one, by 0.55 eV on average.", "The remaining notes are on the crystal's structure and ground state.", "The gap of an oxide of Zn, Cd, In or tetravalent Sn in r²SCAN is often half the real one."], "caution": "Some of these results are doubtful; see the notes after them.", "values": {"refractive_index_at_long_wavelengths": 2.15, "electronic_permittivity": 4.61, "refractive_index_at_589_nm": 2.55, "refractive_index_at_589_nm_by_polarisation": {"across c": 2.52, "along c": 2.61}, "birefringence_at_long_wavelengths": 0.001, "birefringence_at_589_nm": 0.087, "abbe_number": null, "onset_of_direct_absorption_at_1_per_μm_eV": 2.1, "onset_above_band_gap_eV": 0.06, "onset_of_direct_absorption_at_10_per_μm_eV": 2.58, "direct_absorption_at_589_nm_per_μm": 1.1, "efficiency_of_an_ideal_solar_cell_0.5_μm_thick_by_direct_absorption_percent": 19.9}, "structure": {"cell": {"a": 5.165, "c": 7.551}, "sites": [["Li", "4d", 0, 0.5, 0.25], ["Pb", "2a", 0, 0, 0], ["Cd", "2b", 0, 0, 0.5], ["O", "8i", 0.2397, 0.2397, 0.1486]], "relaxed_in": "r²SCAN", "starting_structure": "a calculated one from the Alexandria database"}, "ground_state": {"method": "r²SCAN", "program": "dft", "energy_above_hull_meV_per_atom": 42, "magnetic_order": "none"}, "notes_on_the_results": {"notes": ["Every transition is moved up by 0.90 eV, which makes the least direct gap 2.09 eV, as in HSE06. The band gap in HSE06 is 2.05 eV, and without phonons nothing is absorbed between the two.", "The transition across r²SCAN's least direct gap, at Γ, is allowed: its Kane energy 2|p|²/m is 4.19 eV, as a mean over polarisations. That is summed over the 3 transitions within about 0.03 eV of the lowest.", "The polarisations' onsets lie close together: their spread, from where one reaches 1 per μm to where all do, is 0.03 eV.", "Up to 9 eV, the mean ε₂, smoothed by 0.1 eV, has peaks of 4.6 at 4.5 eV and 3.6 at 7.0 eV.", "Light of 589 nm lies above the direct gap, so the index there is the real part of a complex one, which we haven't tested and which can change fast with the wavelength. The mean index rises by 0.0652 from 656 to 486 nm, for an Abbe number of 23.8, which doesn't count, since the crystal absorbs at or near those wavelengths.", "Sunlight (AM1.5G) offers 13.6 mA/cm² above the band gap of 2.05 eV, of which a film 500 nm thick on a mirror, with no reflection at its front, absorbs 12.4. With only the radiative loss of a perfect absorber with that gap, a film's efficiency would be 19.9%."]}, "run_times": {"this_property": ["HSE06 single point with band energies (8 atoms, 6×6×6 k-mesh, bands at 2 k-points): 13 s on 16 vCPUs (AMD EPYC).", "r²SCAN single point with independent-particle optics (8 atoms, 200 k-points, 100-point k-mesh for the optics, 56 bands, k·p interpolation between the k-points): 21 s on 4 vCPUs (Intel Xeon).", "r²SCAN single point with independent-particle optics (8 atoms, 200 k-points, 1 k-point for the optics, 11 empty bands): 9 s on 4 vCPUs (Intel Xeon).", "Together these used 5.5 vCPU-minutes."]}}